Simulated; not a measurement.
{"material": "amorphous SiO₂/largely crystalline HfO₂ with an oxide layer of 50% Al and 50% Ge", "family": "dipole layers between amorphous silica and largely crystalline hafnia", "design": {"dopant": "Ge", "codopant": "Al", "share": 50}, "added_cations_1e14_per_cm2": {"Al": 3.63, "Ge": 3.63}, "method": "Learned potentials made this structure. NEP89 quenched the two films, and PET-MAD relaxed them, and then, with every mass set to 25 u, melted the middle of the stack at 5000 K, held it at 3200 K for 4.5 ps, cooled it to 1400 K in 9 ps and then to 100 K, and relaxed it. r²SCAN at 500 eV (PAW, Γ point, dipole correction) then relaxed it for up to 12 steps, towards 0.12 eV/Å. Atoms tagged 0 stayed where the potentials put them, and those tagged 2 moved as one body. The undoped stacks' and crystalline oxides' values were calculated beforehand in the DFT code, with the same PAW files. A threshold shift is the vacuum step of a blank, which is the same stack with a layer of HfO₂, less this stack's.", "check_against_measurements": "This method missed its check: for six elements, differences between mean shifts were 0.32 V off, where 0.25 was allowed and predicting no change gives 0.44. That supports a large change's direction, and not its size. The other quantities are unchecked. Measured with Al alone, in other stacks: +40 mV for each 10¹⁴/cm² (Suarez-Segovia et al., IEEE Electron Device Letters), and +0.12 V for 0.56 nm of its oxide (Zheng et al., IEEE Transactions on Electron Devices, 2022). No measured shift was compared for Ge.", "limits": "There is no silicon channel, gate metal or fixed charge, and the layer was put at the interface by hand. The potentials have no explicit long-range electrostatics. PET-MAD's energies favour large dipoles more than r²SCAN's do, so it probably exaggerates differences between layers. The slab's free faces can set its gap. The melt's height is fixed by an assumed volume for each oxide, which the added thickness mostly repeats.", "note": "This is one small glass. Its step scatters from glass to glass by 0.6 to 1.2 V, depending on the layer, so only the mean of many is a prediction. A state's shares are as the DFT code divides it among the atoms, and another division would give other shares.", "zero_of_the_shifts": "The blank only adds HfO₂ to HfO₂, which should shift nothing, yet its vacuum step lies 0.26 ± 0.05 V from that of the stack with no layer, for an unknown cause. So the zero of these shifts is unsure by about that much, and those from the blank were mostly more negative than the measured ones.", "threshold_shift_of_all_cells_V": {"mean": 0.237, "standard_error": 0.084, "cells": 124, "mean_from_the_stack_with_no_layer": 0.502}, "r2SCAN": {"vacuum_step_hafnia_less_silica_eV": 0.12, "slab_gap_eV": 3.357, "highest_filled_state_shares": {"O": 0.95, "Si": 0.0, "Hf": 0.05, "Ge": 0.0, "Al": 0.0}, "lowest_empty_state_shares": {"O": 0.58, "Si": 0.13, "Hf": 0.04, "Ge": 0.23, "Al": 0.01}, "threshold_shift_V": -1.713, "largest_force_left_eV_per_angstrom": 0.075, "dopants": {"Al": {"effective_coordination_number": 3.92, "oxygen_bond_angstrom": 1.769, "share_of_its_oxygens_on_Si": 0.14, "share_of_its_oxygens_on_Hf": 0.57}, "Ge": {"effective_coordination_number": 4.18, "oxygen_bond_angstrom": 1.764, "share_of_its_oxygens_on_Si": 0.2, "share_of_its_oxygens_on_Hf": 0.53}}, "Si_O_Si_bridges": 44, "oxygens_on_one_Si": 8, "O_O_bonds": 0}, "structure_from_the_learned_potentials": {"cell_angstrom": [10.5, 10.5, 29.0], "elements": "O O O Si O O Si O O Si Si Si O O Si Si O Si O Si O Si Si Si O O Si O Si O O O Si Si O O Si O O Si O O Si O O O O O O O O O O Si O Si Si O O Si O O O O O O O O Si O O O O O O O Hf Hf Hf Hf Hf Hf O Hf O Hf O O O O Hf O Hf O O O Hf O O Hf O O O O O O Hf Hf O O O O Hf Hf O O O O O O O O O O Hf O O O O O Hf Hf Hf Hf O Hf O Hf O O O O O Hf O Ge O O O Al O O O O Ge O Ge O O Al Ge Al O Al O O", "tags": "1001000010000011101111011111001000101000010000101111001100011000011101012112222121111112122211222211221111112121212121112122212122112222121212211111111111111111111111", "positions_angstrom": [[9.64, 2.412, 19.181], [1.394, 6.51, 7.544], [8.62, 4.161, 5.287], [0.717, 6.301, 11.02], [8.257, 10.079, 8.826], [5.277, 7.773, 5.759], [3.845, 8.242, 6.326], [9.301, 0.424, 6.725], [4.969, 8.201, 10.342], [4.896, 7.31, 9.037], [1.675, 0.043, 8.912], [8.517, 4.153, 8.415], [9.757, 8.275, 7.458], [2.667, 0.768, 7.875], [7.872, 10.362, 10.365], [7.119, 2.524, 11.191], [5.788, 2.195, 12.122], [6.628, 7.547, 6.612], [4.442, 5.866, 9.666], [2.661, 10.479, 11.975], [4.061, 2.019, 10.042], [8.103, 8.157, 12.328], [4.367, 3.67, 6.33], [5.457, 9.183, 11.504], [6.258, 10.309, 10.635], [10.169, 5.175, 11.545], [8.569, 5.182, 11.295], [8.052, 6.629, 11.783], [2.022, 5.938, 6.162], [6.277, 7.185, 8.179], [8.207, 1.328, 11.03], [3.202, 4.806, 6.195], [3.911, 0.792, 6.865], [8.727, 9.536, 7.376], [6.482, 2.741, 9.691], [3.847, 7.892, 7.93], [7.239, 5.291, 15.322], [3.892, 2.138, 5.907], [4.679, 3.568, 7.919], [0.535, 7.675, 8.265], [0.061, 2.708, 6.456], [7.77, 3.861, 11.872], [7.195, 4.681, 5.957], [7.486, 8.92, 6.545], [1.434, 8.998, 8.508], [0.747, 5.16, 5.445], [7.313, 10.264, 15.127], [3.81, 9.864, 6.084], [0.124, 7.035, 9.701], [5.432, 0.369, 17.161], [8.619, 9.174, 11.16], [3.17, 1.559, 12.522], [7.202, 4.192, 7.495], [10.064, 4.243, 6.106], [6.534, 8.596, 12.576], [3.677, 5.548, 11.062], [5.148, 2.332, 8.847], [7.341, 6.294, 5.896], [0.371, 0.977, 8.711], [4.272, 2.426, 11.577], [2.215, 0.071, 10.44], [2.702, 7.331, 5.572], [9.688, 4.899, 7.558], [8.979, 2.593, 8.531], [5.714, 4.137, 5.479], [2.107, 5.534, 10.726], [4.067, 4.03, 11.696], [8.285, 5.026, 9.72], [9.943, 1.676, 7.58], [4.187, 6.341, 12.353], [5.21, 1.019, 7.861], [4.083, 9.722, 12.196], [9.962, 0.891, 23.713], [1.14, 4.868, 15.274], [1.407, 4.521, 17.984], [1.212, 3.284, 21.697], [2.965, 4.701, 22.178], [1.212, 2.038, 23.285], [8.218, 7.283, 23.288], [4.948, 5.022, 13.7], [6.464, 4.702, 22.178], [1.238, 10.091, 19.174], [4.735, 5.826, 18.494], [8.166, 8.728, 19.543], [9.968, 9.777, 20.015], [4.742, 3.852, 19.386], [4.49, 8.549, 18.306], [8.224, 8.532, 21.706], [4.253, 5.871, 15.3], [1.214, 5.812, 21.898], [9.965, 9.947, 22.191], [1.216, 8.533, 21.705], [0.574, 6.22, 18.961], [3.079, 10.121, 19.989], [9.968, 8.579, 23.668], [2.964, 8.581, 23.661], [8.214, 2.036, 23.283], [2.962, 3.334, 23.653], [2.011, 1.669, 15.484], [2.785, 4.7, 16.197], [9.963, 3.332, 23.658], [4.713, 0.563, 21.894], [4.894, 8.694, 15.449], [3.585, 3.662, 14.434], [6.52, 9.962, 20.061], [6.764, 6.227, 16.67], [4.934, 0.022, 19.072], [4.295, 7.278, 19.801], [4.715, 5.816, 21.89], [9.146, 6.977, 19.238], [6.461, 3.332, 23.649], [0.069, 6.642, 16.947], [2.962, 9.949, 22.187], [7.417, 5.723, 18.654], [2.968, 6.138, 23.706], [2.748, 6.785, 16.833], [8.216, 0.559, 21.899], [10.395, 4.761, 20.1], [8.796, 5.118, 15.18], [4.138, 3.476, 17.302], [2.963, 0.893, 23.709], [8.161, 9.379, 17.7], [1.211, 0.561, 21.9], [4.711, 3.289, 21.695], [6.463, 9.95, 22.187], [6.953, 3.698, 17.907], [6.465, 6.139, 23.706], [1.354, 1.381, 18.286], [8.219, 3.284, 21.697], [8.216, 5.812, 21.894], [5.765, 2.436, 16.736], [4.846, 7.244, 16.681], [4.712, 2.039, 23.279], [4.717, 7.285, 23.285], [9.964, 6.137, 23.711], [9.965, 4.699, 22.183], [10.086, 2.973, 16.532], [1.215, 7.284, 23.289], [6.432, 4.713, 20.121], [6.466, 8.581, 23.658], [5.176, 1.964, 19.084], [4.715, 8.538, 21.702], [6.461, 0.892, 23.707], [1.01, 3.196, 19.512], [10.096, 0.206, 16.139], [0.513, 8.56, 13.32], [1.305, 8.962, 17.635], [6.622, 6.022, 14.013], [1.042, 7.436, 12.116], [0.658, 1.544, 16.503], [2.912, 4.136, 20.082], [4.89, 1.298, 14.941], [1.339, 8.269, 14.796], [2.338, 7.018, 19.644], [1.325, 7.719, 16.412], [7.8, 1.641, 17.032], [8.741, 3.01, 17.822], [1.396, 10.048, 12.864], [6.593, 7.377, 19.486], [10.164, 4.851, 16.229], [8.407, 0.04, 16.433], [5.601, 10.252, 15.488], [9.261, 8.402, 13.479], [3.335, 1.948, 14.488], [6.314, 3.889, 15.259], [9.119, 4.825, 17.816]]}, "structure_after_r2SCAN": {"cell_angstrom": [10.5, 10.5, 29.0], "elements": "O O O Si O O Si O O Si Si Si O O Si Si O Si O Si O Si Si Si O O Si O Si O O O Si Si O O Si O O Si O O Si O O O O O O O O O O Si O Si Si O O Si O O O O O O O O Si O O O O O O O Hf Hf Hf Hf Hf Hf O Hf O Hf O O O O Hf O Hf O O O Hf O O Hf O O O O O O Hf Hf O O O O Hf Hf O O O O O O O O O O Hf O O O O O Hf Hf Hf Hf O Hf O Hf O O O O O Hf O Ge O O O Al O O O O Ge O Ge O O Al Ge Al O Al O O", "tags": "1001000010000011101111011111001000101000010000101111001100011000011101012112222121111112122211222211221111112121212121112122212122112222121212211111111111111111111111", "positions_angstrom": [[9.425, 2.505, 19.168], [1.394, 6.51, 7.544], [8.62, 4.161, 5.287], [0.685, 6.307, 11.018], [8.257, 10.079, 8.826], [5.277, 7.773, 5.759], [3.845, 8.242, 6.326], [9.301, 0.424, 6.725], [4.926, 8.228, 10.322], [4.896, 7.31, 9.037], [1.675, 0.043, 8.912], [8.517, 4.153, 8.415], [9.757, 8.275, 7.458], [2.667, 0.768, 7.875], [7.848, 10.346, 10.364], [7.096, 2.504, 11.195], [5.751, 2.19, 12.102], [6.628, 7.547, 6.612], [4.442, 5.869, 9.664], [2.629, 10.513, 11.968], [4.054, 2.03, 10.028], [8.048, 8.141, 12.323], [4.367, 3.67, 6.33], [5.418, 9.2, 11.492], [6.234, 10.306, 10.609], [10.138, 5.176, 11.53], [8.538, 5.172, 11.295], [8.0, 6.612, 11.779], [2.022, 5.938, 6.162], [6.277, 7.185, 8.179], [8.185, 1.306, 11.032], [3.202, 4.806, 6.195], [3.911, 0.792, 6.865], [8.727, 9.536, 7.376], [6.488, 2.729, 9.68], [3.847, 7.892, 7.93], [7.059, 5.351, 15.319], [3.892, 2.138, 5.907], [4.679, 3.568, 7.919], [0.535, 7.675, 8.265], [0.061, 2.708, 6.456], [7.772, 3.833, 11.851], [7.195, 4.681, 5.957], [7.486, 8.92, 6.545], [1.434, 8.998, 8.508], [0.747, 5.16, 5.445], [7.113, 10.362, 15.072], [3.81, 9.864, 6.084], [0.101, 7.048, 9.695], [5.226, 0.418, 17.12], [8.58, 9.143, 11.144], [3.104, 1.595, 12.492], [7.202, 4.192, 7.495], [10.064, 4.243, 6.106], [6.486, 8.595, 12.553], [3.629, 5.552, 11.041], [5.148, 2.332, 8.847], [7.341, 6.294, 5.896], [0.371, 0.977, 8.711], [4.236, 2.438, 11.569], [2.215, 0.086, 10.424], [2.702, 7.331, 5.572], [9.688, 4.899, 7.558], [8.979, 2.593, 8.531], [5.714, 4.137, 5.479], [2.066, 5.549, 10.666], [4.026, 4.04, 11.665], [8.268, 5.028, 9.712], [9.943, 1.676, 7.58], [4.066, 6.383, 12.323], [5.21, 1.019, 7.861], [4.057, 9.766, 12.179], [9.732, 0.996, 23.666], [0.966, 4.936, 15.264], [1.196, 4.636, 17.953], [0.983, 3.389, 21.65], [2.736, 4.806, 22.132], [0.983, 2.144, 23.238], [7.989, 7.388, 23.241], [4.764, 5.093, 13.749], [6.235, 4.808, 22.131], [1.004, 10.209, 19.168], [4.492, 5.896, 18.448], [7.944, 8.824, 19.501], [9.724, 9.889, 19.969], [4.523, 3.931, 19.346], [4.29, 8.633, 18.303], [7.994, 8.638, 21.659], [4.068, 5.969, 15.31], [0.985, 5.917, 21.851], [9.736, 10.053, 22.144], [0.987, 8.638, 21.658], [0.369, 6.332, 18.935], [2.848, 10.258, 19.951], [9.739, 8.685, 23.621], [2.734, 8.687, 23.614], [7.984, 2.142, 23.236], [2.733, 3.439, 23.606], [1.788, 1.672, 15.418], [2.589, 4.823, 16.229], [9.734, 3.438, 23.612], [4.484, 0.668, 21.848], [4.728, 8.761, 15.41], [3.374, 3.744, 14.424], [6.291, 10.057, 20.007], [6.582, 6.302, 16.651], [4.706, 0.104, 19.033], [4.1, 7.339, 19.796], [4.486, 5.921, 21.843], [8.947, 7.083, 19.21], [6.232, 3.438, 23.602], [-0.133, 6.739, 16.903], [2.733, 10.055, 22.14], [7.24, 5.799, 18.635], [2.739, 6.244, 23.66], [2.56, 6.906, 16.825], [7.987, 0.665, 21.852], [10.186, 4.867, 20.055], [8.611, 5.155, 15.167], [3.922, 3.544, 17.259], [2.734, 0.998, 23.662], [7.92, 9.422, 17.632], [0.982, 0.666, 21.853], [4.482, 3.395, 21.648], [6.234, 10.056, 22.14], [6.768, 3.794, 17.864], [6.236, 6.245, 23.659], [1.134, 1.479, 18.244], [7.99, 3.389, 21.65], [7.987, 5.918, 21.848], [5.565, 2.487, 16.751], [4.676, 7.351, 16.685], [4.483, 2.144, 23.232], [4.488, 7.391, 23.238], [9.735, 6.243, 23.664], [9.736, 4.804, 22.136], [9.889, 3.039, 16.51], [0.986, 7.39, 23.242], [6.195, 4.814, 20.076], [6.237, 8.687, 23.612], [5.006, 2.055, 18.974], [4.486, 8.643, 21.656], [6.232, 0.998, 23.66], [0.785, 3.304, 19.485], [9.881, 0.274, 16.112], [0.453, 8.585, 13.303], [1.078, 9.056, 17.648], [6.458, 6.076, 13.996], [0.997, 7.426, 12.133], [0.451, 1.608, 16.472], [2.692, 4.204, 20.03], [4.692, 1.381, 14.914], [1.248, 8.391, 14.806], [2.142, 7.115, 19.63], [1.13, 7.827, 16.419], [7.592, 1.701, 17.029], [8.537, 3.086, 17.795], [1.34, 10.056, 12.801], [6.382, 7.453, 19.419], [9.986, 4.915, 16.219], [8.193, 0.11, 16.398], [5.404, 10.332, 15.444], [9.204, 8.394, 13.464], [3.137, 2.035, 14.496], [6.104, 3.968, 15.254], [8.936, 4.907, 17.788]]}, "run_times": ["melt and quench of 2 cells with the learned potential PET-MAD, 64 runs (166 atoms): 2,075 to 5,449 s each on 4 vCPUs (AMD EPYC, Intel Xeon).", "r²SCAN relaxation, 128 runs (166 atoms): 101 to 726 s each on 16 vCPUs (AMD EPYC, Intel Xeon).", "HSE06 single point, 4 runs (166 atoms): 355 to 490 s each on 16 vCPUs (AMD EPYC)."]}